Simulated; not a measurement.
{"formula": "K3EuSi2O7", "space_group": "P6_3/mmc", "property": "magnetic ground state among collinear orders", "method": {"name": "r²SCAN", "program": "dft", "known_error": "On compounds whose moments are Eu's in our tests, it told rightly whether a magnet has a net moment or is an antiferromagnet in 40 of 65, gave a net moment to 25 of the 51 antiferromagnets, and gave moments to all 6 that have no magnetic order. Its competing phases and elements may have used any of our builds. Put on one zero, their energies agreed within 0.13 meV per atom in nine of ten, but about one magnetic run in fifty ended in another state."}, "notes": ["The moments are spins alone, and a site's is that within a sphere whose radius is about 0.4 of its atom's shortest bond.", "r²SCAN puts Eu's filled 4f levels too high, which narrows the gap of a compound of divalent Eu or closes it, and its volume can be 5% too small. It also binds trivalent Eu too weakly, by about 0.6 eV for each Eu atom beyond its usual error, in our test against measurement.", "Beside the open 4f shell of trivalent Ce, Eu or Yb, the gap in r²SCAN usually opens at the 4f levels, and was 4 to 8 times too narrow in our tests on five oxides."], "caution": "Some of these results are doubtful; see the notes after them.", "values": {"magnetic_order": "ferromagnetic", "kind_of_order_is_decided_in_this_method": false, "net_moment_μB_per_formula_unit": 6.0, "magnetisation_T": 0.33, "site_moments_μB": {"Eu": 5.92}, "list_of_orders": [{"order": "spins opposed in 2/3 of the Eu–Eu pairs at 5.84 Å and all at 7.11 Å", "energy_meV_per_magnetic_atom": -0.1}, {"order": "spins opposed in 2/3 of the Eu–Eu pairs at 5.84 Å and half at 7.11 Å", "energy_meV_per_magnetic_atom": -0.1}, {"order": "spins opposed in 2/3 of the Eu–Eu pairs at 5.84 Å and none at 7.11 Å", "energy_meV_per_magnetic_atom": 0.0}, {"order": "parallel spins", "energy_meV_per_magnetic_atom": 0}]}, "structure": {"cell": {"a": 5.842, "c": 14.221}, "sites": [["K", "2b", 0, 0, 0.25], ["K", "4f", "1/3", "2/3", 0.587], ["Eu", "2a", 0, 0, 0], ["Si", "4f", "1/3", "2/3", 0.1341], ["O", "2c", "1/3", "2/3", 0.25], ["O", "12k", 0.1812, 0.3624, 0.0981]], "relaxed_in": "r²SCAN", "starting_structure": "a guess, made by putting other elements into another crystal's structure, and relaxing or resizing it with learned potentials"}, "ground_state": {"method": "r²SCAN", "program": "dft", "energy_above_hull_meV_per_atom": 0}, "notes_on_the_results": {"notes": ["By their coarse meshes of k-points, the list's energies can be several meV off.", "The lowest orders that were compared lie within 1 meV per magnetic atom of each other, so in this method the crystal would order only below about 10 K, if at all, unless other pairs of spins couple more strongly.", "Its Eu has a moment of about 6 μB, which marks it as trivalent, or nearly so. The real trivalent ion has no moment in its ground state, since its orbital moment, which is left out here, cancels its spin. r²SCAN also puts its one empty majority-spin 4f level at or just above the Fermi level, which closes any real gap or makes it far too narrow.", "The magnetic order is undecided, since the lowest states are too close to rank with confidence. One of them has opposed spins and no net moment, and the values are for another.", "This is the lowest state found from six collinear starts. The list's distances and energies, per Eu, are from rougher runs with fewer k-points, on the structure relaxed from parallel spins. The differences below zero are too small for those runs to tell, and the lowest had no final run. The gap depends on the order: in r²SCAN and on the same k-points, another state, with opposed spins and no net moment, has a gap that is 0.06 eV wider. In the rougher runs, an opposed order at 0.0 meV per Eu has a gap in r²SCAN that is 0.11 eV wider than parallel spins'. The list leaves out further states, from 0.0 up."]}}